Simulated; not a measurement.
{"formula": "ErOF", "space_group": "R-3m", "property": "electronic permittivity and Born charges", "method": {"name": "HSE06 perturbation theory, with the ions held, on the structure from r²SCAN", "program": "our DFT code", "known_error": "In our tests of HSE06 on 19 crystals without moments, the electronic permittivity was typically 2% from the measured one, and at worst 35% too low, but no tested crystal had 4f in the core."}, "notes": ["The indices and the reflectance, at normal incidence, hold well below the gap and above the vibrations, and the polarisability is by Clausius and Mossotti's relation. A single permittivity is a mean over directions, and the single index and the reflectance follow from the mean electronic permittivity. The principal indices are listed lowest first, and the birefringence is their spread.", "Tensors have x along a and y in the plane of a and b, and a Born tensor is that of the atom at its site's listed position, with a row for each direction of the field.", "The structure's stability wasn't tested in HSE06.", "The remaining notes are on the crystal's structure and ground state.", "Er is calculated as trivalent, with its 4f electrons held in the core, so their moment and levels are left out. Its PAW file is pslibrary's, regenerated with an added f projector that was set by agreement with VASP.", "The gap in r²SCAN is usually too narrow, but the 4f levels that are left out, above all Pr's and Tb's, can really lie inside a wide gap, and make the real one narrower still."], "values": {"electronic_permittivity": 3.1, "refractive_index": 1.76, "principal_refractive_indices": [1.727, 1.777, 1.777], "birefringence": 0.051, "reflectance_below_the_gap": 0.076, "electronic_polarisability_Å3_per_formula_unit": 3.71, "electronic_permittivity_tensor": [[3.16, 0, 0], [0, 3.16, 0], [0, 0, 2.98]], "born_charges_e": [{"site": "Er", "mean": 3.65, "tensor": [[3.71, 0, 0], [0, 3.71, 0], [0, 0, 3.54]]}, {"site": "O", "mean": -2.22, "tensor": [[-2.37, 0, 0], [0, -2.37, 0], [0, 0, -1.9]]}, {"site": "F", "mean": -1.44, "tensor": [[-1.34, 0, 0], [0, -1.34, 0], [0, 0, -1.64]]}]}, "structure": {"cell": {"a": 3.745, "c": 18.623}, "sites": [["Er", "6c", 0, 0, 0.2416], ["O", "6c", 0, 0, 0.1212], ["F", "6c", 0, 0, 0.3695]], "relaxed_in": "r²SCAN", "starting_structure": "a calculated one from the Materials Project"}, "ground_state": {"method": "r²SCAN", "program": "our DFT code", "energy_above_hull_meV_per_atom": 0, "magnetic_order_without_4f_moments": "none"}, "run_times": {"this_property": ["Our DFT code, HSE06 single point (6 atoms, 32 k-points): 8 s on 16 vCPUs (Intel Xeon).", "Our DFT code, HSE06 DFPT permittivity and Born charges with their ground state (6 atoms, 32 k-points, 32-point k-mesh for the field's response in a reduced basis, 400-point k-mesh for the sum of the electric susceptibility, 48-point k-mesh for the exact exchange in that response): 6.5 min on 16 vCPUs (Intel Xeon).", "Together these used 1.8 vCPU-hours."]}}